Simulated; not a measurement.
{"formula": "InGa2Sb3", "space_group": "Cc", "property": "electric field gradients and quadrupole couplings", "method": {"name": "r²SCAN+rVV10", "program": "dft", "known_error": "In our tests on 74 crystals, 83 quadrupole couplings of various elements lay typically 10% from the measured ones, and within 25% four times in five, though small ones can be far off."}, "notes": ["The gradients are for atoms at rest. Vzz is the tensor's principal value of largest size. A coupling is the size of eQVzz/h, for the isotope's tabulated quadrupole moment Q (Stone, IAEA, INDC(NDS)-0833, 2021). A site's number counts its element's sites in the structure's order.", "Spin–orbit coupling is left out, which can move the gradients at and beside In and Sb. In our tests it moved some heavy elements' by next to nothing, and Bi's in Bi₂Se₃ by over half.", "The remaining notes are on the crystal's structure and ground state.", "The ground state's two gaps alone don't show whether spin–orbit coupling has inverted the bands.", "With spin–orbit coupling a gap in r²SCAN+rVV10 is usually too narrow, unless the bands are inverted, so it needn't be nearer the real one than the gap without."], "caution": "Some of these results are doubtful; see the notes after them.", "values": {"sites": {"In": {"Vzz_1e21_V_per_m2": 0.8, "asymmetry": 0.79, "isotope": "115In", "quadrupole_coupling_size_MHz": 15.0, "highest_NQR_line_MHz": 2.37}, "Ga1": {"Vzz_1e21_V_per_m2": -0.54, "asymmetry": 0.39, "isotope": "69Ga", "quadrupole_coupling_size_MHz": 2.25, "highest_NQR_line_MHz": 1.16}, "Ga2": {"Vzz_1e21_V_per_m2": -0.59, "asymmetry": 0.27, "isotope": "69Ga", "quadrupole_coupling_size_MHz": 2.45, "highest_NQR_line_MHz": 1.24}, "Sb1": {"Vzz_1e21_V_per_m2": -1.89, "asymmetry": 0.35, "Vzz_axis": "at 73° to its shortest bond (to Ga)", "isotope": "121Sb", "quadrupole_coupling_size_MHz": 24.8, "highest_NQR_line_MHz": 7.28}, "Sb2": {"Vzz_1e21_V_per_m2": -1.93, "asymmetry": 0.93, "Vzz_axis": "towards a neighbouring In", "isotope": "121Sb", "quadrupole_coupling_size_MHz": 25.4, "highest_NQR_line_MHz": 6.78}, "Sb3": {"Vzz_1e21_V_per_m2": -1.3, "asymmetry": 0.91, "Vzz_axis": "at 79° to its shortest bond (to Ga)", "isotope": "121Sb", "quadrupole_coupling_size_MHz": 17.0, "highest_NQR_line_MHz": 4.57}}}, "structure": {"cell": {"a": 7.64, "b": 13.249, "c": 7.629, "beta": 109.3}, "sites": [["In", "4a", 0, 0.0855, 0], ["Ga", "4a", 0.0002, 0.4168, -0.0002], ["Ga", "4a", 0.4995, 0.246, 0.9993], ["Sb", "4a", 0.3652, 0.4079, 0.1119], ["Sb", "4a", 0.3684, 0.2412, 0.6294], ["Sb", "4a", 0.3898, 0.0817, 0.1312]], "relaxed_in": "r²SCAN+rVV10", "starting_structure": "a calculated one from the Alexandria database"}, "ground_state": {"method": "r²SCAN+rVV10", "program": "dft", "energy_above_hull_meV_per_atom": 7, "magnetic_order": "none"}, "notes_on_the_results": {"notes": ["By Löwdin's projections, Sb1's p orbital along the axis of Vzz holds 1.17 electrons, and the two across it 1.13 each on average; Sb2's p orbital along the axis of Vzz holds 1.16 electrons, and the two across it 1.11 each on average; Sb3's p orbital along the axis of Vzz holds 1.16 electrons, and the two across it 1.12 each on average. These counts move charge from anions to cations, so they compare only between sites with like neighbours, and to about 0.03 electron. In our tests an imbalance of under 0.2 electron followed the gradient poorly.", "Where the asymmetry is near 1, Vzz's sign and axis say little.", "The remaining notes are on the crystal's structure and ground state.", "In r²SCAN+rVV10, a gap as narrow as this crystal's is often half the real one, or less."]}, "run_times": {"this_property": ["r²SCAN+rVV10 single point with electric field gradients (12 atoms, 5×5×5 k-mesh): 17 s on 16 vCPUs (AMD EPYC).", "r²SCAN+rVV10 single point (12 atoms, 5×5×5 k-mesh): 20 s on 16 vCPUs (AMD EPYC).", "Together these used 9.9 vCPU-minutes."]}}